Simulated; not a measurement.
{"title": "Diffusion of Si through RhAl, by Al vacancies", "series": ["Guests in RhAl, on the Al site", "Si in intermetallic compounds, on a host atom's site"], "method": "Plane-wave PAW DFT in our DFT code, in a neutral periodic cell of the ideal crystal, of fixed size, at 0 K, with no zero-point energy or spin–orbit coupling. The learned potential PET-OMat-S 1.0 proposed starting structures, and gives none of the values. r²SCAN relaxed them with quicker settings: a 2×2×2 k-mesh, a smearing of 0.2 eV, coarser grids, larger cores for a host's late metals, and plane waves that fade out around 390 eV. r²SCAN's energies are single points at those structures, on a 8×8×8 mesh (interpolated from a coarser one) with that cutoff at 450 eV and a search for lower electronic and magnetic states, and are extrapolated from a smearing of 0.1 eV to none. PBEsol, RPBE and optB86b-vdW gave single points on the coarse mesh, with spin only where r²SCAN has moments and with those structures stretched to each one's own lattice, and take r²SCAN's correction for the mesh.", "search": "The potential found 7 forms and tried 56 paths between them. r²SCAN then made 8 relaxations, screened the saddles that could matter by single points, and made 2 climbing-image elastic bands, from bent starts. No saddle's vibrations were calculated. The search allows one vacancy, within 5.4 Å of the guest, and at most one host atom on a wrong site, so it leaves out clusters of vacancies. This is diffusion through the perfect lattice, while in a real film grain boundaries are often much faster.", "definitions": "The migration barrier is the highest saddle of the lowest path found on which the guest can travel without end, over the defect's lowest form. The pair has to travel as a whole, so the vacancy must also get round the guest, or leave it and come back. A binding energy is positive where the two attract. The activation energies are the highest saddle over the lone guest on its site, with and without the cost of making the vacancy, and hold at low temperature while few guests are paired. But where a vacancy costs less than the binding energy, most guests on these sites are paired in equilibrium, so the one with equilibrium vacancies counts from the pair, and equals the migration barrier. Clusters aren't allowed for. A guest that prefers another sort of site has to pay that difference too. A removed host atom goes to a reservoir at either of two limits. Each is where the host meets that pure element (face-centred cubic Rh; face-centred cubic Al) or, if that comes first, where the other element's vacancies cost nothing. Each method has its own limits, which are named as in r²SCAN. These are outer bounds, which ignore antisites, the host's other compounds and any that the guest would form. A relaxation volume is by how much the defect would swell a free crystal, and directions are on the conventional cell's three axes.", "known_errors": "Against measurements, the main method's activation energies with equilibrium vacancies, taken at a pure element's chemical potential or midway between the two and not at these records' narrower limits, were 51% off on average (2.25 eV, and at worst 101% too high, for Mo in MoSi₂) for 10 cases in TiC, ZrC, NbC, NiAl, MoSi₂, TiSi₂, CoSi₂ and TiN, and 9 were too high. That misses our mark for the values. The other functionals erred alike. The cell's size and the search's limits explain a part. The rest, which wasn't tested, is probably that real samples are off stoichiometry, and diffuse by clusters of defects or along boundaries. So diffusion in a real film may be many decades faster. The barrier wasn't checked apart from the other terms. In tests, a final mesh 1.6 times as dense moved 9 barriers by 0.01 eV on average (0.4% of their size, and 0.03 eV at most), and 21 vacancies' formation energies by 0.03 eV on average (1.4% of their size, and 0.13 eV at most). Cells of twice the size moved 14 barriers by 0.09 eV on average (3.0% of their size, and 0.39 eV at most), and 12 vacancies' formation energies by 0.07 eV on average (2.3% of their size, and 0.29 eV at most). VASP in our DFT code's place moved 7 barriers by 0.01 eV on average (0.3% of their size, and 0.02 eV at most), and 4 vacancies' formation energies by 0.01 eV on average (0.3% of their size, and 0.02 eV at most). The search can miss a lower path or form. Of 53 routes that a test searched again, twice as hard and with other potentials, 4 ended with a saddle or a resting form over 0.1 eV lower, and 2 with one that much higher, by up to 23% of the barrier. Binding energies are less sure in proportion. The denser mesh moved 7 of them by 0.03 eV on average (9% of their size, and 0.06 eV at most), and the larger cells moved 10 by 0.04 eV (10%, and 0.14 eV at most).", "host": {"name": "RhAl", "structure": "CsCl type", "space_group": "Pm-3m (221)", "r²SCAN lattice constants, Å": [2.979, 2.979, 2.979], "r²SCAN bulk modulus, GPa": 213, "supercell": "108 sites, at least 12.64 Å from their images", "formation energy, eV per atom": {"r²SCAN": -1.16, "PBEsol": -1.09, "RPBE": -1.06, "optB86b-vdW": -1.07}, "r²SCAN mean Bader charges, e": {"Rh": -2.15, "Al": 2.15}, "r²SCAN chemical potentials, in eV from the pure elements'": {"Rh-rich (where Al vacancies cost nothing)": {"Rh": -0.2, "Al": -2.13}, "Al-rich (where Rh vacancies cost nothing)": {"Rh": -1.98, "Al": -0.34}}}, "values": {"migration barrier, eV": {"r²SCAN": 2.32, "PBEsol": 2.24, "RPBE": 2.04, "optB86b-vdW": 2.08}, "vacancy's formation energy, eV": {"against pure Al": {"r²SCAN": 2.13, "PBEsol": 2.22, "RPBE": 1.89, "optB86b-vdW": 2.02}, "Rh-rich (where Al vacancies cost nothing)": {"r²SCAN": 0.0, "PBEsol": 0.05, "RPBE": 0.0, "optB86b-vdW": 0.0}, "Al-rich (where Rh vacancies cost nothing)": {"r²SCAN": 1.78, "PBEsol": 1.98, "RPBE": 1.59, "optB86b-vdW": 1.73}}, "activation energy with equilibrium vacancies, eV": {"Rh-rich (where Al vacancies cost nothing)": {"r²SCAN": 2.32, "PBEsol": 2.24, "RPBE": 2.04, "optB86b-vdW": 2.08}, "Al-rich (where Rh vacancies cost nothing)": {"r²SCAN": 3.78, "PBEsol": 3.92, "RPBE": 3.34, "optB86b-vdW": 3.52}}, "binding energy of the lowest pair, eV": {"r²SCAN": 0.33, "PBEsol": 0.3, "RPBE": 0.28, "optB86b-vdW": 0.29}, "activation energy at a fixed concentration of vacancies, eV": {"r²SCAN": 1.99, "PBEsol": 1.94, "RPBE": 1.76, "optB86b-vdW": 1.79}, "r²SCAN binding energy of a pair 5.16 Å apart, partly with the quicker settings, eV": 0.09, "the path's highest hop that moves the guest": {"in which": "the guest moves 2.82 Å", "its top over the lowest pair, eV": {"r²SCAN": 1.76, "PBEsol": 1.77, "RPBE": 1.52, "optB86b-vdW": 1.59}}, "directions": "That barrier is for travel in all three dimensions.", "agreement": "r²SCAN, PBEsol, RPBE and optB86b-vdW put the migration barrier from 2.04 to 2.32 eV, a spread of 12% of r²SCAN's value."}, "rates": {"about": "Each is log₁₀ of a rate in s⁻¹, as ν exp(−E/kT) with that functional's energy. ν is 7.1 THz, the frequency in a sine-shaped well of the limiting hop's r²SCAN height, length and mass. That leaves out the entropy and the number of equivalent hops, which can add two or more decades, and an error of 0.1 eV is 0.75 decades at 400 °C.", "one pair's passages over the highest saddle": {"100 °C": {"r²SCAN": -18.5, "PBEsol": -17.3, "RPBE": -14.7, "optB86b-vdW": -15.2}, "400 °C": {"r²SCAN": -4.5, "PBEsol": -3.9, "RPBE": -2.4, "optB86b-vdW": -2.7}, "800 °C": {"r²SCAN": 2.0, "PBEsol": 2.4, "RPBE": 3.3, "optB86b-vdW": 3.1}}}, "the lowest form, in r²SCAN": {"form": "The guest is on a site of Al, 0.08 Å from its centre. Empty site: Al (2.9 Å from the guest).", "guest's nearest atoms' distances, Å": {"Rh": [2.49, 2.49, 2.49, 2.49, 2.58, 2.58, 2.58, 2.58], "Al": [2.99, 2.99, 2.99, 3.0, 3.08]}, "guest's Bader charge, e": 0.7, "guest's Bader volume, Å³": 10.9, "guest's moment, μB": 0.0, "relaxation volume, Å³": -7.9, "atoms around the guest (x y z from it, Å)": "Rh -1.46 -1.38 -1.47; Rh 1.46 -1.38 1.47; Rh 1.47 -1.38 -1.47; Rh -1.47 -1.38 1.47; Rh -1.46 1.55 1.46; Rh 1.46 1.55 1.46; Rh 1.46 1.55 -1.46; Rh -1.46 1.55 -1.46; Al 2.99 0.07 0.00; Al -2.99 0.07 0.00; Al 0.00 0.07 2.99; Al 0.00 0.07 -2.99; Al 0.00 3.08 0.00"}, "the highest saddle, in r²SCAN": {"on a hop in which": "an atom of Al moves 2.86 Å", "that atom's nearest atoms' distances, Å": {"Rh": [2.28, 2.28, 2.3, 2.3]}, "guest's nearest atoms' distances, Å": {"Rh": [2.5, 2.5, 2.51, 2.52, 2.54, 2.54, 2.58, 2.58], "Al": [2.97, 3.03, 3.03, 3.03, 3.03]}, "guest's Bader charge, e": 0.7, "guest's Bader volume, Å³": 10.8, "guest's moment, μB": 0.0, "relaxation volume, Å³": -0.8, "atoms around the guest (x y z from it, Å)": "Rh -1.43 1.44 -1.47; Rh -1.43 1.44 1.47; Rh -1.30 -1.48 -1.56; Rh -1.31 -1.48 1.56; Rh 1.50 1.45 1.46; Rh 1.50 1.45 -1.46; Rh 1.53 -1.48 1.46; Rh 1.53 -1.48 -1.46; Al 0.01 2.97 0.00; Al 0.05 0.01 3.03; Al 0.05 0.01 -3.03; Al 0.00 -3.03 0.00; Al 3.03 -0.02 0.00; Al -2.99 -1.47 0.00"}, "path": {"about": "Energies here are r²SCAN's with the quicker settings, over form A, which is the lowest with the final ones. These hops can be repeated without end, and each round advances the guest by 2.11 Å along [1 1 0] on average.", "forms": {"A": {"energy, eV": 0.0, "form": "The guest is on a site of Al, 0.08 Å from its centre. Empty site: Al (2.9 Å from the guest)."}, "B": {"energy, eV": 0.21, "form": "The guest is on a site of Al, 0.02 Å from its centre. Empty site: Al (4.2 Å from the guest)."}}, "hops": [{"from": "A", "to": "B", "in which": "an atom of Al moves 2.86 Å", "top, eV": 2.31}, {"from": "B", "to": "A", "in which": "an atom of Al moves 2.86 Å", "top, eV": 2.31}, {"from": "A", "to": "A", "in which": "the guest moves 2.82 Å", "top, eV": 1.76}]}, "run_times": ["r²SCAN relaxation of the perfect supercell, in our DFT code (108 atoms): 87 s on 16 vCPUs (AMD EPYC).", "r²SCAN single points at the full cutoff, on the fine mesh with a search for lower electronic states, and on the coarse mesh, in our DFT code, 6 runs (107 to 108 atoms): 42 to 53 s each on one H100.", "single points in PBEsol, RPBE, optB86b-vdW, in our DFT code, 4 runs (107 to 108 atoms): 9 to 21 s each on one H100.", "relaxations of a reference crystal or molecule in each functional, in our DFT code, 8 runs (1 to 8 atoms): 5 to 16 s each on 8 vCPUs (AMD EPYC).", "a search for forms and paths with the learned potential PET-OMat-S 1.0, which only proposes structures (107 atoms): 305 s on 8 vCPUs (Intel Xeon).", "a stretch of the search for the lowest path, which is many r²SCAN relaxations and elastic bands, in our DFT code (107 atoms): 41 s on one H100.", "a search for single sites' forms with the learned potential PET-OMat-S 1.0, which only proposes structures, 2 runs (107 to 108 atoms): 44 to 154 s each on 4 vCPUs (AMD EPYC, Intel Xeon).", "r²SCAN relaxations of one site, in our DFT code, 2 runs (107 to 108 atoms): 51 to 57 s each on 8 vCPUs (AMD EPYC, AMD EPYC 9755)."]}